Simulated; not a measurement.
{"material": "amorphous In₉₁Zn₉ oxide", "family": "amorphous oxide semiconductors", "design": {"base": "In", "second": "Zn", "second_percent": 9, "third": null, "third_percent": 0, "fourth": null, "fourth_percent": 0}, "nominal_atomic_percent": {"In": 37.07, "O": 59.27, "Zn": 3.67}, "method": "One cell of this glass, which learned potentials quenched from the melt and DFT then relaxed. One cell's values scatter about the glass's. Springs kept the hot anions from pairing. So fast a quench leaves more disorder than a real glass has, and the composition may really crystallise or unmix. VASP then calculated the cells in r²SCAN+rVV10 at one k-point, without spin. A cell counts as relaxed if no force is over 0.15 eV/Å. A learned potential proposes how the ions follow a strain or a field, and directions in which it slides are pinned. That can leave one cell's modulus a fifth too high. The moduli are Voigt's averages, an upper bound. Neighbours are counted within 1.32 times the cation's usual distance to its three nearest anions, and their means are over the cations. The mean bond length averages each kind of bond's median. The formation energy is from the elements' crystals and molecules, whose runs had their own cutoff and k-meshes, with no correction. The electrons' responses are plain r²SCAN's. ε∞ is from our DFT code, by perturbation theory on a 3×3×3 mesh, with the cells as VASP had relaxed them. The ions' part of κ is VASP's, with Born charges from a finite field at one k-point. The spectrum is VASP's, of independent electrons on a 3×3×3 mesh, with the empty bands raised by HSE06's shift. Tauc's line is fitted where α is 30,000 to 200,000 per cm, and no gap is given where it ends well below the cells' lowest transitions. The index is at 633 nm, from our DFT code's ε∞, with that spectrum's dispersion.", "check_against_measurements": {"summary": "Against measurements on dense films and bulk glasses of oxides and oxynitrides, this method's mean error, and its root-mean-square error in a change, were: density 1% low and 5% (45 cases); Young's modulus 18% low and 21% (29 cases); index 1% high and 3% (34 cases); dielectric constant κ 3% low and 37% (76 cases); Tauc gap 13% low and 23% (31 cases, and 1 with no value). Over amorphous materials of all sorts, they were 1% high and 2% for 50 bond lengths, and 1% high and 13% for 53 coordination numbers. No formation energy or thermal conductivity was compared. Those cases had ε∞ from VASP's finite field at one k-point, so the index and κ with our DFT code's ε∞ haven't been compared with measurements.", "properties": {"density": {"bar": "met", "least_change_taken_as_resolved": "12%"}, "Young's modulus": {"bar": "missed, with an error in a change of 21% (23% among films), against a bar of 11% and 64% for predicting no change", "least_change_taken_as_resolved": "26%"}, "refractive index": {"bar": "missed, with an error in a change of 4.1% among films, against a bar of 3.5% and 19% for predicting no change", "least_change_taken_as_resolved": "7%"}, "dielectric constant κ": {"bar": "missed, with an error in a change of 37% (45% among films), against a bar of 15% and 90% for predicting no change", "least_change_taken_as_resolved": "57%"}, "mean bond length": {"bar": "missed, with an error in a change of 2.7% among films, against a bar of 2% and 22% for predicting no change", "least_change_taken_as_resolved": "4%"}, "mean coordination number": {"bar": "missed, with an error in a change of 13% (15% among films), against a bar of 10% and 69% for predicting no change", "least_change_taken_as_resolved": "17%"}}}, "atoms_in_the_cell": {"In": 38, "O": 61, "Zn": 4}, "density_g_per_cm3": 6.915, "youngs_modulus_gpa": 98.428, "mean_coordination": 5.595, "mean_bond_length_angstrom": 2.153, "formation_energy_ev_per_atom": -1.765, "static_dielectric_constant": 18.436, "refractive_index": 2.227, "bulk_modulus_gpa": 112.913, "shear_modulus_gpa": 36.328, "electronic_dielectric_constant": 4.616, "hse06_gap_between_levels_at_gamma_ev": 1.856, "failures": [], "structure_from_the_learned_potential": {"cubic_cell_side_angstrom": 11.049, "positions_angstrom": {"In": [[10.043, 0.63, 7.403], [1.442, 8.906, 7.378], [6.97, 8.343, 3.783], [6.066, 5.955, 5.992], [2.801, 1.791, 1.552], [4.885, 9.938, 1.151], [6.448, 2.655, 6.712], [2.407, 10.672, 10.066], [2.901, 0.637, 6.847], [5.854, 1.992, 0.934], [0.63, 1.863, 4.518], [5.992, 3.72, 3.609], [8.659, 2.419, 9.78], [2.472, 9.629, 3.807], [9.099, 5.734, 4.721], [2.989, 3.883, 5.496], [10.557, 9.215, 4.882], [6.164, 5.12, 9.009], [10.955, 3.698, 7.37], [3.791, 4.958, 0.528], [4.426, 7.991, 9.473], [8.388, 8.897, 7.078], [8.041, 0.274, 4.204], [10.987, 0.232, 1.81], [6.974, 5.102, 0.948], [7.229, 8.041, 0.121], [10.169, 9.209, 10.095], [6.638, 0.053, 8.76], [9.99, 7.881, 2.034], [4.909, 0.656, 4.02], [3.918, 6.538, 3.321], [9.355, 2.871, 2.029], [9.99, 5.602, 10.721], [4.883, 8.867, 6.395], [1.102, 6.323, 5.37], [2.341, 5.326, 8.661], [0.703, 4.678, 2.41], [3.985, 2.482, 9.396]], "O": [[6.336, 10.19, 4.525], [0.328, 6.554, 1.064], [7.955, 1.659, 7.851], [5.306, 7.021, 7.716], [4.195, 0.941, 0.016], [5.083, 3.964, 5.527], [6.458, 0.241, 1.98], [6.049, 8.318, 1.896], [3.782, 10.389, 5.376], [1.533, 8.46, 5.257], [1.297, 0.84, 0.308], [3.553, 10.941, 2.541], [7.121, 4.578, 7.287], [9.466, 1.285, 0.567], [9.777, 4.556, 3.118], [5.279, 5.32, 2.19], [4.267, 4.367, 8.527], [10.373, 2.219, 6.05], [7.156, 5.292, 4.275], [3.048, 6.479, 10.299], [3.326, 9.083, 11.026], [8.983, 10.301, 8.708], [10.585, 7.131, 4.004], [5.93, 9.463, 10.207], [2.463, 1.204, 8.759], [0.995, 9.311, 9.373], [8.12, 4.419, 10.224], [2.777, 1.816, 5.106], [10.371, 8.338, 6.884], [6.517, 9.642, 7.361], [10.556, 2.216, 8.933], [6.617, 1.872, 4.714], [2.87, 8.089, 2.506], [4.567, 2.404, 2.669], [2.669, 5.151, 2.229], [8.474, 6.562, 1.147], [5.425, 3.759, 10.854], [5.969, 6.504, 10.528], [1.515, 6.802, 7.461], [0.997, 2.286, 2.516], [1.971, 3.744, 7.318], [3.154, 5.943, 5.162], [3.5, 9.335, 7.985], [7.835, 7.43, 5.623], [10.291, 5.449, 6.391], [7.066, 1.21, 10.427], [0.671, 10.717, 3.758], [0.907, 10.882, 6.746], [2.58, 3.306, 10.889], [5.093, 1.404, 7.816], [8.917, 9.209, 3.374], [9.613, 1.231, 3.294], [0.251, 9.293, 1.097], [0.178, 5.033, 9.078], [7.297, 3.25, 1.931], [8.726, 9.359, 0.54], [5.222, 7.554, 4.747], [1.096, 4.229, 4.545], [10.681, 3.807, 0.616], [9.416, 7.309, 9.508], [9.128, 10.532, 5.815]], "Zn": [[1.872, 7.862, 0.797], [10.512, 6.658, 7.968], [0.716, 2.591, 10.487], [7.984, 0.034, 0.8]]}}, "structure_relaxed_by_dft": {"cubic_cell_side_angstrom": 11.038, "positions_angstrom": {"In": [[10.029, 0.63, 7.396], [1.453, 8.9, 7.366], [6.968, 8.326, 3.779], [6.052, 5.956, 5.987], [2.791, 1.783, 1.551], [4.873, 9.897, 1.166], [6.436, 2.654, 6.708], [2.411, 10.658, 10.049], [2.899, 0.655, 6.85], [5.843, 1.981, 0.929], [0.631, 1.844, 4.511], [5.995, 3.715, 3.605], [8.652, 2.415, 9.777], [2.477, 9.623, 3.801], [9.09, 5.731, 4.718], [2.987, 3.881, 5.494], [10.549, 9.214, 4.884], [6.161, 5.108, 9.002], [10.937, 3.693, 7.361], [3.789, 4.96, 0.538], [4.423, 7.985, 9.464], [8.386, 8.87, 7.108], [8.029, 0.257, 4.201], [10.964, 0.207, 1.798], [6.969, 5.099, 0.948], [7.243, 8.029, 0.092], [10.163, 9.207, 10.089], [6.626, 0.054, 8.759], [9.984, 7.871, 2.036], [4.901, 0.662, 4.021], [3.928, 6.541, 3.319], [9.35, 2.856, 2.029], [9.969, 5.598, 10.703], [4.886, 8.882, 6.387], [1.11, 6.315, 5.369], [2.336, 5.315, 8.663], [0.7, 4.669, 2.403], [3.967, 2.482, 9.389]], "O": [[6.317, 10.167, 4.53], [0.323, 6.545, 1.045], [7.932, 1.664, 7.847], [5.291, 7.02, 7.71], [4.191, 0.933, 0.0], [5.085, 3.957, 5.524], [6.442, 0.234, 1.992], [6.071, 8.295, 1.885], [3.772, 10.388, 5.377], [1.542, 8.45, 5.245], [1.298, 0.824, 0.315], [3.552, 10.939, 2.537], [7.124, 4.583, 7.272], [9.465, 1.265, 0.558], [9.762, 4.547, 3.12], [5.275, 5.309, 2.19], [4.264, 4.362, 8.511], [10.358, 2.214, 6.037], [7.142, 5.308, 4.253], [3.047, 6.473, 10.292], [3.327, 9.07, 11.007], [8.968, 10.302, 8.719], [10.577, 7.128, 3.997], [5.933, 9.454, 10.206], [2.429, 1.22, 8.758], [0.989, 9.304, 9.358], [8.102, 4.42, 10.201], [2.786, 1.814, 5.091], [10.377, 8.339, 6.887], [6.515, 9.625, 7.372], [10.542, 2.206, 8.915], [6.619, 1.867, 4.71], [2.931, 8.114, 2.479], [4.559, 2.414, 2.66], [2.653, 5.192, 2.225], [8.474, 6.552, 1.139], [5.417, 3.749, 10.836], [5.958, 6.501, 10.519], [1.536, 6.796, 7.457], [0.99, 2.307, 2.512], [1.969, 3.724, 7.318], [3.171, 5.94, 5.161], [3.5, 9.359, 7.995], [7.835, 7.424, 5.628], [10.284, 5.446, 6.386], [7.062, 1.204, 10.428], [0.675, 10.708, 3.748], [0.906, 10.882, 6.729], [2.573, 3.311, 10.894], [5.067, 1.399, 7.799], [8.908, 9.213, 3.368], [9.604, 1.216, 3.291], [0.268, 9.268, 1.101], [0.168, 5.041, 9.064], [7.292, 3.24, 1.921], [8.733, 9.345, 0.553], [5.217, 7.556, 4.747], [1.093, 4.232, 4.547], [10.653, 3.798, 0.602], [9.35, 7.322, 9.488], [9.107, 10.51, 5.825]], "Zn": [[1.884, 7.837, 0.793], [10.498, 6.656, 7.961], [0.713, 2.573, 10.469], [7.972, 0.024, 0.805]]}}, "run_times": ["melt and quench on the learned potential PET-MAD-S 1.6, 5 runs (98 to 103 atoms): 2,167 to 8,448 s each on 16 vCPUs (AMD EPYC, Intel Xeon).", "melt and quench on the learned potential PET-MAD-S 1.6 (101 atoms): 14,537 s on 4 vCPUs (AMD EPYC).", "r²SCAN response to a field in our DFT code, 4 runs (98 to 103 atoms): 30 to 35 s each on one H100."]}